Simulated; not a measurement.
{"formula": "Pd2Al", "space_group": "Pnma", "property": "relaxed structure and ground state", "method": {"name": "PBE0", "program": "dft", "in_general": "The crystal is relaxed with density functional theory in a plane-wave PAW code, using PBE0, a hybrid functional with a quarter of exact exchange, with spin. DFT starts from a learned potential's guess (PET-MAD or PET-OMat) where that lies near the starting structure, and from the starting structure too where the guess goes far. A few collinear magnetic orders are tried wherever a moment survives, and the relaxation keeps the starting symmetry unless such an order lowers it. All this is at 0 K, for perfectly ordered crystals, without zero-point energy, spin–orbit coupling, a Hubbard U or long-range dispersion forces. Here r²SCAN relaxes each crystal first and searches its magnetic orders. PBE0 then relaxes it again on a coarser k-mesh, and its energy is corrected to the usual mesh by the change that r²SCAN shows between the two. In HSE06, where we tested it, that leaves an error of about 2 meV per atom in an insulator, and up to 20 in a metal. Where both functionals give a crystal no moments and a gap of over 0.15 eV, and r²SCAN shows that the coarser mesh displaces its structure, that is corrected in the same way."}, "notes": ["PBE0 began from r²SCAN's result, and ran on a coarser k-mesh. Its energy is corrected to the usual mesh by the change that r²SCAN shows between the two, which in a metal leaves it uncertain by 5 to 20 meV per atom."], "structure": {"cell": {"a": 5.437, "b": 4.052, "c": 7.814}, "sites": [["Pd", "4c", 0.0399, 0.25, 0.2094], ["Pd", "4c", 0.1645, 0.25, 0.5668], ["Al", "4c", 0.1983, 0.25, 0.8944]], "relaxed_in": "PBE0", "starting_structure": "a calculated one from the Materials Project", "before_relaxation": {"space_group": "Pnma", "cell": {"a": 5.42, "b": 4.072, "c": 7.813}, "sites": [["Pd", "4c", 0.0426, 0.25, 0.2118], ["Pd", "4c", 0.1658, 0.25, 0.5661], ["Al", "4c", 0.1946, 0.25, 0.8949]]}}, "values": {"volume_Å3_per_atom": 14.35, "density_g_per_cm3": 9.25, "formation_energy_eV_per_atom": -1.002, "band_gap_eV": 0.0, "magnetic_order": "none"}, "notes_on_the_results": {"notes": ["Relaxed Pd₂Al: space group Pnma, 12 atoms in the primitive cell, 14.35 Å³ per atom, 9.25 g/cm³", "Neighbours: Pd1 has 5 Al (2 at 2.54, 1 at 2.61 and 2 at 2.87 Å) and 8 Pd at 2.79 to 2.97 Å. Pd2 has 5 Al (4 at 2.54 to 2.57 and 1 at 2.92 Å) and 8 Pd at 2.82 to 2.97 Å. Al has 10 Pd at 2.54 to 2.92 Å. The shortest Al–Al distance is 3.39 Å.", "Formation energy: −1.002 eV per atom, from fcc Pd (space group Fm-3m, ferromagnetic in the lowest state that our search found in PBE0, unlike the real metal) and fcc Al (space group Fm-3m).", "Magnetism: no moments. No lower state with moments came from a search in r²SCAN, or from a start with high spins in PBE0.", "r²SCAN had relaxed the crystal to 14.34 Å³ per atom.", "Band gap (PBE0): none, so it is a metal."]}, "run_times": {"this_calculation": ["r²SCAN single point, 7 runs (12 atoms): from 6 s (90 k-points) to 27 s (504 k-points) on 4 vCPUs, summing to 95 s.", "r²SCAN relaxation (12 atoms, 240 k-points, 5 steps): 28 s on 4 vCPUs (Intel Xeon 6975P-C).", "PBE0 single point, 3 runs (12 atoms, 90 k-points): from 1.7 min to 4.2 min (spin-polarised) on 16 vCPUs, summing to 8.5 min.", "PBE0 relaxation (12 atoms, 90 k-points, 5 steps): 7.2 min on 16 vCPUs (Intel Xeon).", "Together these used 4.3 vCPU-hours."]}}